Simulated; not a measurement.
{"series": "Interstitials at the 30° Shockley partial (P core) in BP", "what_changes": "the defect", "about": "These values are gathered from the members' own records, and the series may have further members that aren't given here. A pair of members is compared in the methods that have both. The methods disagree on it if two put it in opposite orders, each by more than any stated margin, and it's otherwise too close to tell if one is within that margin. Signs are counted likewise. A percentage is null where the mean size is within the margin. Agreement between methods doesn't show that they're right.", "quantities": [{"quantity": "the binding energy at the best place found, with the Fermi level at mid-gap unless a note says otherwise, in eV (positive for attraction)", "methods_and_checks": ["Plane-wave PAW DFT, on periodic arrays of dislocations 1 to 4 nm apart. r²SCAN relaxed the structures, and the other methods are single points. This kind of calculation missed its small check against measurements. In Si, r²SCAN binds neutral O 44% and neutral B 90% more strongly than measured, and neutral Au 53% more weakly, though measurements average over sites. A weaker check of sites, mostly against images of nitride alloys, passed with 9 of 10: in eight cases in GaN, AlN and diamond (four from one experiment) r²SCAN puts the solute on the observed side of the core, as its size alone would, and in GaN it picks the dislocation that gathers more Al, but not the one that gathers more Mg. Binding energies in other hosts, and the charge levels, are unchecked."], "members": [{"member": "H", "note": "Its charge is −1 at the core and 0 in the perfect crystal. Its record lists doubts.", "r²SCAN": 2.0, "HSE06": 2.02, "dielectric-dependent r²SCAN hybrid": 2.04}, {"member": "Li", "note": "Its charge is −1 at the core and +1 in the perfect crystal. Its record lists doubts."}, {"member": "Be", "note": "Its charge is 0 at the core and +2 in the perfect crystal.", "r²SCAN": 1.65, "HSE06": 1.59, "dielectric-dependent r²SCAN hybrid": 1.67}, {"member": "O", "r²SCAN": 2.01, "HSE06": 2.0, "dielectric-dependent r²SCAN hybrid": 2.03}, {"member": "F", "note": "Its charge is −1 at the core and +1 in the perfect crystal. Its record lists doubts.", "r²SCAN": 3.43, "HSE06": 3.25, "dielectric-dependent r²SCAN hybrid": 3.39}, {"member": "Ni", "r²SCAN": 0.93, "HSE06": 0.94, "dielectric-dependent r²SCAN hybrid": 0.97}, {"member": "Cu", "note": "Its charge is −1 at the core and +1 in the perfect crystal. Its record lists doubts.", "r²SCAN": 1.49, "HSE06": 1.44, "dielectric-dependent r²SCAN hybrid": 1.46}]}]}